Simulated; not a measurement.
{"formula": "FeGa2S4", "space_group": "I-42m", "property": "band gap", "method": {"name": "HSE06, without phonons or spin–orbit coupling", "program": "dft", "known_error": "In our tests on 44 magnetic insulators of 3d metals, HSE06 missed the measured gap, mostly an edge of absorption, by 0.7 eV on average, and was usually too wide."}, "notes": ["Whether the gap is direct is judged in the zone of the magnetic cell, which is twice as large as the crystal's primitive cell and folds its bands.", "HSE06 can open a false gap in a magnetic chalcogenide, pnictide or intermetallic compound of V, Cr, Fe, Co or Ni that is really a metal, or make a real gap far too wide: in one of our tests three times the measured one.", "Excitations within a partly filled d shell can absorb light far below this gap.", "The remaining notes are on the crystal's structure and ground state.", "r²SCAN can choose the wrong magnetic order, or give one to a crystal that really has none."], "values": {"band_gap_eV": 2.73, "gap_type": "indirect", "least_direct_gap_eV": 2.82}, "structure": {"cell": {"a": 5.178, "c": 10.967}, "sites": [["Fe", "2a", 0, 0, 0], ["Ga", "4d", 0, 0.5, 0.25], ["S", "8i", 0.2437, 0.2437, 0.3759]], "relaxed_in": "r²SCAN", "starting_structure": "a calculated one from the Alexandria database"}, "ground_state": {"method": "r²SCAN", "program": "dft", "energy_above_hull_meV_per_atom": 0, "band_gap_eV": 0.82, "magnetic_order": "antiferromagnetic"}, "run_times": {"this_property": ["HSE06 single point with band energies (14 atoms, 30 k-points, bands at 6 k-points, spin-polarised): 88 s on 16 vCPUs (AMD EPYC)."]}}